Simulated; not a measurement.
{"formula": "C24H30Cl2N6Pd", "space_group": "P-1", "property": "electric field gradients and quadrupole couplings", "method": {"name": "r²SCAN+rVV10", "program": "dft", "known_error": "In our tests on 74 crystals, 83 quadrupole couplings of various elements lay typically 10% from the measured ones, and within 25% four times in five, though small ones can be far off."}, "notes": ["The gradients are for atoms at rest. Vzz is the tensor's principal value of largest size. A coupling is the size of eQVzz/h, for the isotope's tabulated quadrupole moment Q (Stone, IAEA, INDC(NDS)-0833, 2021). A site's number counts its element's sites in the structure's order.", "Our tests had no ²H, and no ¹⁴N in a molecule. Where water or a CH₃, NH₃ or NH₄ group turns, a measured coupling is an average, and can be far smaller.", "The remaining notes are on the crystal's structure and ground state.", "In a crystal of molecules, the gap in r²SCAN+rVV10 was typically 35 to 45% narrower than by G₀W₀ in our tests."], "caution": "Some of these results are doubtful; see the notes after them.", "values": {"sites": {"N1": {"Vzz_1e21_V_per_m2": -4.69, "asymmetry": 0.26, "isotope": "14N", "quadrupole_coupling_size_MHz": 2.32, "highest_NQR_line_MHz": 1.89}, "N2": {"Vzz_1e21_V_per_m2": -9.62, "asymmetry": 0.32, "isotope": "14N", "quadrupole_coupling_size_MHz": 4.76, "highest_NQR_line_MHz": 3.95}, "N3": {"Vzz_1e21_V_per_m2": -5.08, "asymmetry": 0.15, "isotope": "14N", "quadrupole_coupling_size_MHz": 2.51, "highest_NQR_line_MHz": 1.98}, "H1": {"Vzz_1e21_V_per_m2": 2.72, "asymmetry": 0.04, "isotope": "2H", "quadrupole_coupling_size_MHz": 0.188, "highest_NQR_line_MHz": 0.143}, "H2": {"Vzz_1e21_V_per_m2": 2.81, "asymmetry": 0.03, "isotope": "2H", "quadrupole_coupling_size_MHz": 0.194, "highest_NQR_line_MHz": 0.147}, "H3": {"Vzz_1e21_V_per_m2": 2.63, "asymmetry": 0.05, "isotope": "2H", "quadrupole_coupling_size_MHz": 0.182, "highest_NQR_line_MHz": 0.138}, "H4": {"Vzz_1e21_V_per_m2": 2.76, "asymmetry": 0.03, "isotope": "2H", "quadrupole_coupling_size_MHz": 0.191, "highest_NQR_line_MHz": 0.145}, "H5": {"Vzz_1e21_V_per_m2": 2.73, "asymmetry": 0.08, "isotope": "2H", "quadrupole_coupling_size_MHz": 0.189, "highest_NQR_line_MHz": 0.145}, "H6": {"Vzz_1e21_V_per_m2": 2.74, "asymmetry": 0.02, "isotope": "2H", "quadrupole_coupling_size_MHz": 0.19, "highest_NQR_line_MHz": 0.143}, "H7": {"Vzz_1e21_V_per_m2": 2.79, "asymmetry": 0.02, "isotope": "2H", "quadrupole_coupling_size_MHz": 0.193, "highest_NQR_line_MHz": 0.146}, "H8": {"Vzz_1e21_V_per_m2": 2.78, "asymmetry": 0.03, "isotope": "2H", "quadrupole_coupling_size_MHz": 0.192, "highest_NQR_line_MHz": 0.145}, "H9": {"Vzz_1e21_V_per_m2": 2.89, "asymmetry": 0.07, "isotope": "2H", "quadrupole_coupling_size_MHz": 0.2, "highest_NQR_line_MHz": 0.153}, "H10": {"Vzz_1e21_V_per_m2": 2.87, "asymmetry": 0.07, "isotope": "2H", "quadrupole_coupling_size_MHz": 0.198, "highest_NQR_line_MHz": 0.152}, "H11": {"Vzz_1e21_V_per_m2": 2.86, "asymmetry": 0.1, "isotope": "2H", "quadrupole_coupling_size_MHz": 0.198, "highest_NQR_line_MHz": 0.153}, "H12": {"Vzz_1e21_V_per_m2": 2.65, "asymmetry": 0.07, "isotope": "2H", "quadrupole_coupling_size_MHz": 0.183, "highest_NQR_line_MHz": 0.141}, "H13": {"Vzz_1e21_V_per_m2": 2.73, "asymmetry": 0.08, "isotope": "2H", "quadrupole_coupling_size_MHz": 0.188, "highest_NQR_line_MHz": 0.145}, "H14": {"Vzz_1e21_V_per_m2": 2.68, "asymmetry": 0.09, "isotope": "2H", "quadrupole_coupling_size_MHz": 0.185, "highest_NQR_line_MHz": 0.143}, "H15": {"Vzz_1e21_V_per_m2": 2.98, "asymmetry": 0.1, "isotope": "2H", "quadrupole_coupling_size_MHz": 0.206, "highest_NQR_line_MHz": 0.159}, "Pd": {"Vzz_1e21_V_per_m2": null}, "C1": {"Vzz_1e21_V_per_m2": 3.71, "asymmetry": 0.25}, "C2": {"Vzz_1e21_V_per_m2": 0.86, "asymmetry": 0.18}, "C3": {"Vzz_1e21_V_per_m2": 0.72, "asymmetry": 0.52}, "C4": {"Vzz_1e21_V_per_m2": -3.86, "asymmetry": 0.29}, "C5": {"Vzz_1e21_V_per_m2": 3.08, "asymmetry": 0.57}, "C6": {"Vzz_1e21_V_per_m2": 2.78, "asymmetry": 0.2}, "C7": {"Vzz_1e21_V_per_m2": -2.28, "asymmetry": 0.51}, "C8": {"Vzz_1e21_V_per_m2": 2.91, "asymmetry": 0.07}, "C9": {"Vzz_1e21_V_per_m2": 3.42, "asymmetry": 0.37}, "C10": {"Vzz_1e21_V_per_m2": 3.31, "asymmetry": 0.44}, "C11": {"Vzz_1e21_V_per_m2": 2.99, "asymmetry": 0.56}, "C12": {"Vzz_1e21_V_per_m2": -2.4, "asymmetry": 0.53}, "Cl": {"Vzz_1e21_V_per_m2": 18.3, "asymmetry": 0.23, "Vzz_axis": "towards a neighbouring Pd", "isotope": "35Cl", "quadrupole_coupling_size_MHz": 36.2, "highest_NQR_line_MHz": 18.2}}}, "structure": {"cell": {"a": 7.148, "b": 8.291, "c": 10.645, "alpha": 81.33, "beta": 76.77, "gamma": 88.98}, "sites": [["N", "2i", 0.2251, 0.7247, 0.1105], ["N", "2i", 0.373, 0.268, 0.5253], ["N", "2i", 0.4028, 0.8568, 0.9365], ["H", "2i", 0.0411, 0.5287, 0.8674], ["H", "2i", -0.0284, 0.5397, 0.4042], ["H", "2i", 0.0086, 0.2154, 0.7545], ["H", "2i", 0.1187, 0.3332, 0.9288], ["H", "2i", 0.1625, 0.0881, 0.5959], ["H", "2i", 0.1562, 0.4443, 0.3025], ["H", "2i", 0.2276, 0.4272, 0.7685], ["H", "2i", 0.2094, 0.619, 0.3677], ["H", "2i", 0.2383, 0.9498, 0.4011], ["H", "2i", 0.3057, 0.6983, 0.7639], ["H", "2i", 0.3372, 0.2778, 0.0655], ["H", "2i", 0.3541, 0.0549, 0.8065], ["H", "2i", 0.405, 0.5681, 0.5653], ["H", "2i", 0.4056, 0.9612, 0.1742], ["H", "2i", 0.4336, 0.5481, 0.1585], ["Pd", "1a", 0, 0, 0], ["C", "2i", 0.0524, 0.6718, 0.2138], ["C", "2i", 0.0925, 0.4101, 0.8421], ["C", "2i", 0.103, 0.5623, 0.3281], ["C", "2i", 0.2242, 0.8519, 0.0147], ["C", "2i", 0.2786, 0.1351, 0.5137], ["C", "2i", 0.3223, 0.0559, 0.4049], ["C", "2i", 0.402, 0.6511, 0.0926], ["C", "2i", 0.4268, 0.7473, 0.6872], ["C", "2i", 0.4707, 0.9702, 0.8165], ["C", "2i", 0.4735, 0.1151, 0.3014], ["C", "2i", 0.4818, 0.676, 0.5748], ["C", "2i", 0.4855, 0.2655, 0.0171], ["Cl", "2i", 0.0306, 0.1093, 0.1835]], "relaxed_in": "r²SCAN+rVV10", "starting_structure": "a measured one from the Crystallography Open Database"}, "ground_state": {"method": "r²SCAN+rVV10", "program": "dft", "energy_above_hull_meV_per_atom": 188, "magnetic_order": "none"}, "notes_on_the_results": {"notes": ["In 10²¹ V/m², Vzz comes out as −13.4 (asymmetry 0.86) at Pd. That isn't given as a value, since it's what is left of large parts that cancel, on which our codes have disagreed.", "By Löwdin's projections, Cl's p orbital along the axis of Vzz holds 1.65 electrons, and the two across it 1.95 each on average. These counts move charge from anions to cations, so they compare only between sites with like neighbours, and to about 0.03 electron. In our tests such counts followed large changes of a gradient, but not always those of about 10%.", "Where the asymmetry is near 1, Vzz's sign and axis say little.", "The remaining notes are on the crystal's structure and ground state.", "The crystal's relaxation moved far from the starting structure."]}, "run_times": {"this_property": ["r²SCAN+rVV10 single point with electric field gradients (63 atoms, 72 k-points): 40 s on 16 vCPUs (Intel Xeon).", "r²SCAN+rVV10 single point (63 atoms, 72 k-points): 62 s on 16 vCPUs (Intel Xeon).", "Together these used 27 vCPU-minutes."]}}